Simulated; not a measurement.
{"formula": "Ti9O2N4", "space_group": "P-3c1", "property": "surface energy and work function", "of": {"face": "(1 1 -2 3)", "termination": "half a plane of O2N4, with 9 Ti at 0.96 Å beneath it as cut"}, "method": {"name": "r²SCAN on a slab", "program": "dft", "known_error": "In our r²SCAN tests, work functions were 0.2 eV too low on average and up to 0.7 (37 faces of 16 crystals), and five elements' mean surface energies within 21% of measurement; compounds' are untested."}, "notes": ["The surface stress is rough: in our test on one face of a metal, it went from 0.8 to 1.9 N/m with the mesh and the thickness.", "The cut leaves half of one plane on each side, and a face that ends in a whole plane can have very different values.", "The slab is bare and stoichiometric. A learned potential (PET-OMat) chose its cut and starting positions, from which r²SCAN relaxed it. A reconstruction may have been missed, and no other thickness was tried."], "caution": "Some of these results are doubtful; see the notes after them.", "structure": {"cell": {"a": 5.17, "c": 14.412}, "sites": [["Ti", "6f", 0.3314, 0, 0.25], ["Ti", "12g", 0.0089, 0.3448, 0.5825], ["O", "4c", 0, 0, 0.1615], ["N", "4d", "1/3", "2/3", 0.1736], ["N", "4d", "1/3", "2/3", 0.4935]], "relaxed_in": "r²SCAN", "starting_structure": "a calculated one from the Alexandria database", "slab": {"atoms": 150, "thickness_A": 11.4, "surface_cell": {"a": 8.95, "b": 16.97, "gamma": 74.7}}}, "values": {"surface_energy_J_per_m2": 2.06, "work_function_eV": 3.95, "tensile_surface_stress_averaged_over_directions_N_per_m": 1.0, "outer_atoms_move_out_from_slab_middle_A": {"N": -0.26, "O": -0.23}}, "ground_state": {"method": "r²SCAN", "program": "dft", "energy_above_hull_meV_per_atom": 42, "magnetic_order": "none"}, "notes_on_the_results": {"notes": ["Relaxing forms new Ti–N bonds of 1.95 Å in place of severed ones.", "It moves N atoms by up to 1.6 Å, so the values are of a face that has rearranged, and may no longer end as it was cut.", "The cut breaks 43.0 Ti–Ti (2.89 to 3.05 Å), 13.6 Ti–N (2.05 to 2.13 Å) and 6.8 Ti–O (2.10 to 2.14 Å) bonds per nm², for the two new faces together.", "Another cut of this face gives 2.07 J/m².", "Another cut of this face gives 2.1 J/m²."]}, "run_times": {"this_property": ["The learned potential PET-OMat, first guess at the structure, which DFT may not use (30 atoms): 10 s on 4 vCPUs (Intel Xeon).", "The learned potential PET-OMat, screening and relaxations of candidate slabs, 4 runs: from 50 s (at most 112 atoms, 1 face) to 3.4 min (at most 200 atoms, 8 faces) on 16 vCPUs, summing to 8.7 min.", "r²SCAN relaxation in a fixed cell, 2 runs (150 atoms, 15 k-points, cell with vacuum): 13 s (8 steps) and 15 s (10 steps) on one H100 GPU.", "r²SCAN single point, 2 runs: 5.2 min (30 atoms, 812 k-points) and 6.6 min (150 atoms, 28 k-points, cell with vacuum) on 16 vCPUs.", "r²SCAN single point (150 atoms, 28 k-points, cell with vacuum): 10 s on one H100 GPU.", "r²SCAN relaxation in a fixed cell, 5 runs (cell with vacuum): from 21 s (30 atoms, 49 k-points, 7 steps) to 6.3 min (150 atoms, 15 k-points, 7 steps) on 16 vCPUs, summing to 18 min.", "r²SCAN single point, 7 runs: from 21 s (30 atoms, 605 k-points) to 3.9 min (90 atoms, 44 k-points, cell with vacuum) on 16 vCPUs, summing to 16 min.", "r²SCAN single point (30 atoms, 660 k-points): 6 s on one H100 GPU.", "Together these used 15 vCPU-hours and 44 s of an H100.", "These runs were for 7 cuts of its faces together."]}}